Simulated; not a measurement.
{"series": "the reactions of one O vacancy (at O185, a vacancy of O) in a stack of amorphous HfO₂ on monolayer WSe₂, by the reagent", "what_changes": "the reagent", "about": "These values are gathered from the members' own records, and the series may have further members that aren't given here. A pair of members is compared in the methods that have both. The methods disagree on it if two put it in opposite orders, each by more than any stated margin, and it's otherwise too close to tell if one is within that margin. Signs are counted likewise. A percentage is null where the mean size is within the margin. Agreement between methods doesn't show that they're right.", "quantities": [{"quantity": "the barrier from the start, in eV", "methods_and_checks": [{"for": ["H that leaves"], "about": "Plane-wave PAW DFT, with waves that fade out about a cutoff of 510 eV and end at 561, the one k-point (¼, ¼, ¼) and 0.01 eV of Gaussian smearing. A learned potential proposed each route, and r²SCAN and HSE06 each relaxed its ends and its elastic band, unless a member's note says otherwise. The other hybrids are single points on HSE06's path, and the other functionals on r²SCAN's. Each member has its own lowest route, so the partner atoms can differ, as well as what the series changes. A route has a start and an end. Each is this route's own local minimum, with the reactants or the products side by side, and their lowest form can lie well under it. In this stack r²SCAN has rVV10 and HSE06 has D3(BJ), and the others have no dispersion. Against 10 measured activation energies of H₂'s reaction with dangling bonds and of the H's loss, with zero-point terms, HSE06 was 0.35 eV off on average (16% of their size). That missed our marks, but beat predicting no change between like cases. The others' mean misses were: HISS 0.36 eV (17%), r²SCAN 0.39 eV (18%). At the Si and Ge of a channel, its barriers counted from H₂ in the gas were on average 0.33 eV too low (21%), and its energies to free an H atom 0.48 eV too high (18%). Some of the measured barriers count from H₂ dissolved in the oxide, which could move that first error by 0.1 eV (6%) either way. Those are all in Si, SiGe, SiC or SiO₂, and no other material's, passivant's or step's energy was checked."}, {"for": ["H₂"], "about": "Plane-wave PAW DFT, with waves that fade out about a cutoff of 510 eV and end at 561, the one k-point (¼, ¼, ¼) and 0.01 eV of Gaussian smearing. A learned potential proposed each route, and r²SCAN and HSE06 each relaxed its ends and its elastic band, unless a member's note says otherwise. The other hybrids are single points on HSE06's path, and the other functionals on r²SCAN's. Each member has its own lowest route, so the partner atoms can differ, as well as what the series changes. A route has a start and an end. Each is this route's own local minimum, with the reactants or the products side by side, and their lowest form can lie well under it. A site alone was relaxed once from the clean stack's structure, with no search for lower forms. In this stack r²SCAN has rVV10 and HSE06 has D3(BJ), and the others have no dispersion. Against 10 measured activation energies of H₂'s reaction with dangling bonds and of the H's loss, with zero-point terms, HSE06 was 0.35 eV off on average (16% of their size). That missed our marks, but beat predicting no change between like cases. The others' mean misses were: HISS 0.36 eV (17%), r²SCAN 0.39 eV (18%). At the Si and Ge of a channel, its barriers counted from H₂ in the gas were on average 0.33 eV too low (21%), and its energies to free an H atom 0.48 eV too high (18%). Some of the measured barriers count from H₂ dissolved in the oxide, which could move that first error by 0.1 eV (6%) either way. Those are all in Si, SiGe, SiC or SiO₂, and no other material's, passivant's or step's energy was checked."}], "members": [{"member": "H that leaves", "note": "The step is H in the O vacancy → the vacancy + H on a nearby anion, in a cell of charge +1. The two paths differ in whether Hf54–O148, Hf65–O178 and Hf68–H211 change, so some of the functionals' spread may come from that.", "HSE06": 2.23, "HISS": 2.4, "r²SCAN": 2.29}, {"member": "H₂", "note": "The step is the O vacancy + H₂ → 2 H on its cations. In HSE06 and r²SCAN the start's H₂ is stretched, so it is bound to the site and not free. In r²SCAN another route's start, with the reactants placed otherwise, lies 0.14 eV under this one's, so the barrier from there is that much higher.", "HSE06": 0.12, "HISS": 0.15, "r²SCAN": 0.12, "RPBE": 0.01}], "agreement": {"margin": 0.05, "all methods": {"on_each_member's_sign": {"agree": 1, "disagree": 0, "too_close_to_tell": 1}, "on_each_pair's_order": {"agree": 1, "disagree": 0}}, "HISS against HSE06": {"on_each_member's_sign": {"agree": 2, "disagree": 0}, "on_each_pair's_order": {"agree": 1, "disagree": 0}, "mean_difference": 0.1, "mean_absolute_difference_as_percent_of_the_mean_size": 8.5, "mean_absolute_difference_in_changes_between_members_as_percent_of_their_mean_size": 6.6}, "r²SCAN against HSE06": {"on_each_member's_sign": {"agree": 2, "disagree": 0}, "on_each_pair's_order": {"agree": 1, "disagree": 0}, "mean_difference": 0.03, "mean_absolute_difference_as_percent_of_the_mean_size": 2.6, "mean_absolute_difference_in_changes_between_members_as_percent_of_their_mean_size": 2.8}}}, {"quantity": "the reverse barrier, in eV", "methods_and_checks": [{"for": ["H that leaves"], "about": "Plane-wave PAW DFT, with waves that fade out about a cutoff of 510 eV and end at 561, the one k-point (¼, ¼, ¼) and 0.01 eV of Gaussian smearing. A learned potential proposed each route, and r²SCAN and HSE06 each relaxed its ends and its elastic band, unless a member's note says otherwise. The other hybrids are single points on HSE06's path, and the other functionals on r²SCAN's. Each member has its own lowest route, so the partner atoms can differ, as well as what the series changes. A route has a start and an end. Each is this route's own local minimum, with the reactants or the products side by side, and their lowest form can lie well under it. In this stack r²SCAN has rVV10 and HSE06 has D3(BJ), and the others have no dispersion. Against 10 measured activation energies of H₂'s reaction with dangling bonds and of the H's loss, with zero-point terms, HSE06 was 0.35 eV off on average (16% of their size). That missed our marks, but beat predicting no change between like cases. The others' mean misses were: HISS 0.36 eV (17%), r²SCAN 0.39 eV (18%). At the Si and Ge of a channel, its barriers counted from H₂ in the gas were on average 0.33 eV too low (21%), and its energies to free an H atom 0.48 eV too high (18%). Some of the measured barriers count from H₂ dissolved in the oxide, which could move that first error by 0.1 eV (6%) either way. Those are all in Si, SiGe, SiC or SiO₂, and no other material's, passivant's or step's energy was checked."}, {"for": ["H₂"], "about": "Plane-wave PAW DFT, with waves that fade out about a cutoff of 510 eV and end at 561, the one k-point (¼, ¼, ¼) and 0.01 eV of Gaussian smearing. A learned potential proposed each route, and r²SCAN and HSE06 each relaxed its ends and its elastic band, unless a member's note says otherwise. The other hybrids are single points on HSE06's path, and the other functionals on r²SCAN's. Each member has its own lowest route, so the partner atoms can differ, as well as what the series changes. A route has a start and an end. Each is this route's own local minimum, with the reactants or the products side by side, and their lowest form can lie well under it. A site alone was relaxed once from the clean stack's structure, with no search for lower forms. In this stack r²SCAN has rVV10 and HSE06 has D3(BJ), and the others have no dispersion. Against 10 measured activation energies of H₂'s reaction with dangling bonds and of the H's loss, with zero-point terms, HSE06 was 0.35 eV off on average (16% of their size). That missed our marks, but beat predicting no change between like cases. The others' mean misses were: HISS 0.36 eV (17%), r²SCAN 0.39 eV (18%). At the Si and Ge of a channel, its barriers counted from H₂ in the gas were on average 0.33 eV too low (21%), and its energies to free an H atom 0.48 eV too high (18%). Some of the measured barriers count from H₂ dissolved in the oxide, which could move that first error by 0.1 eV (6%) either way. Those are all in Si, SiGe, SiC or SiO₂, and no other material's, passivant's or step's energy was checked."}], "members": [{"member": "H that leaves", "note": "The step is H in the O vacancy → the vacancy + H on a nearby anion, in a cell of charge +1. The two paths differ in whether Hf54–O148, Hf65–O178 and Hf68–H211 change, so some of the functionals' spread may come from that.", "HSE06": 0.22, "HISS": 0.35, "r²SCAN": 0.08}, {"member": "H₂", "note": "The step is the O vacancy + H₂ → 2 H on its cations. In HSE06 and r²SCAN the start's H₂ is stretched, so it is bound to the site and not free. In r²SCAN another route's start, with the reactants placed otherwise, lies 0.14 eV under this one's, so the barrier from there is that much higher.", "HSE06": 2.08, "HISS": 2.21, "r²SCAN": 2.08, "RPBE": 1.74}], "agreement": {"margin": 0.05, "all methods": {"on_each_member's_sign": {"agree": 2, "disagree": 0}, "on_each_pair's_order": {"agree": 1, "disagree": 0}}, "HISS against HSE06": {"on_each_member's_sign": {"agree": 2, "disagree": 0}, "on_each_pair's_order": {"agree": 1, "disagree": 0}, "mean_difference": 0.13, "mean_absolute_difference_as_percent_of_the_mean_size": 11.3, "mean_absolute_difference_in_changes_between_members_as_percent_of_their_mean_size": 0.0}, "r²SCAN against HSE06": {"on_each_member's_sign": {"agree": 2, "disagree": 0}, "on_each_pair's_order": {"agree": 1, "disagree": 0}, "mean_difference": -0.07, "mean_absolute_difference_as_percent_of_the_mean_size": 6.1, "mean_absolute_difference_in_changes_between_members_as_percent_of_their_mean_size": 7.5}}}, {"quantity": "the reaction energy, in eV", "methods_and_checks": [{"for": ["H that leaves"], "about": "Plane-wave PAW DFT, with waves that fade out about a cutoff of 510 eV and end at 561, the one k-point (¼, ¼, ¼) and 0.01 eV of Gaussian smearing. A learned potential proposed each route, and r²SCAN and HSE06 each relaxed its ends and its elastic band, unless a member's note says otherwise. The other hybrids are single points on HSE06's path, and the other functionals on r²SCAN's. Each member has its own lowest route, so the partner atoms can differ, as well as what the series changes. A route has a start and an end. Each is this route's own local minimum, with the reactants or the products side by side, and their lowest form can lie well under it. In this stack r²SCAN has rVV10 and HSE06 has D3(BJ), and the others have no dispersion. Against 10 measured activation energies of H₂'s reaction with dangling bonds and of the H's loss, with zero-point terms, HSE06 was 0.35 eV off on average (16% of their size). That missed our marks, but beat predicting no change between like cases. The others' mean misses were: HISS 0.36 eV (17%), r²SCAN 0.39 eV (18%). At the Si and Ge of a channel, its barriers counted from H₂ in the gas were on average 0.33 eV too low (21%), and its energies to free an H atom 0.48 eV too high (18%). Some of the measured barriers count from H₂ dissolved in the oxide, which could move that first error by 0.1 eV (6%) either way. Those are all in Si, SiGe, SiC or SiO₂, and no other material's, passivant's or step's energy was checked."}, {"for": ["H₂"], "about": "Plane-wave PAW DFT, with waves that fade out about a cutoff of 510 eV and end at 561, the one k-point (¼, ¼, ¼) and 0.01 eV of Gaussian smearing. A learned potential proposed each route, and r²SCAN and HSE06 each relaxed its ends and its elastic band, unless a member's note says otherwise. The other hybrids are single points on HSE06's path, and the other functionals on r²SCAN's. Each member has its own lowest route, so the partner atoms can differ, as well as what the series changes. A route has a start and an end. Each is this route's own local minimum, with the reactants or the products side by side, and their lowest form can lie well under it. A site alone was relaxed once from the clean stack's structure, with no search for lower forms. In this stack r²SCAN has rVV10 and HSE06 has D3(BJ), and the others have no dispersion. Against 10 measured activation energies of H₂'s reaction with dangling bonds and of the H's loss, with zero-point terms, HSE06 was 0.35 eV off on average (16% of their size). That missed our marks, but beat predicting no change between like cases. The others' mean misses were: HISS 0.36 eV (17%), r²SCAN 0.39 eV (18%). At the Si and Ge of a channel, its barriers counted from H₂ in the gas were on average 0.33 eV too low (21%), and its energies to free an H atom 0.48 eV too high (18%). Some of the measured barriers count from H₂ dissolved in the oxide, which could move that first error by 0.1 eV (6%) either way. Those are all in Si, SiGe, SiC or SiO₂, and no other material's, passivant's or step's energy was checked."}], "members": [{"member": "H that leaves", "note": "The step is H in the O vacancy → the vacancy + H on a nearby anion, in a cell of charge +1. The two paths differ in whether Hf54–O148, Hf65–O178 and Hf68–H211 change, so some of the functionals' spread may come from that.", "HSE06": 2.01, "HISS": 2.05, "r²SCAN": 2.21}, {"member": "H₂", "note": "The step is the O vacancy + H₂ → 2 H on its cations. In HSE06 and r²SCAN the start's H₂ is stretched, so it is bound to the site and not free. In r²SCAN another route's start, with the reactants placed otherwise, lies 0.14 eV under this one's, so the barrier from there is that much higher.", "HSE06": -1.96, "HISS": -2.06, "r²SCAN": -1.96, "RPBE": -1.73}], "agreement": {"margin": 0.05, "all methods": {"on_each_member's_sign": {"agree": 2, "disagree": 0}, "on_each_pair's_order": {"agree": 1, "disagree": 0}}, "HISS against HSE06": {"on_each_member's_sign": {"agree": 2, "disagree": 0}, "on_each_pair's_order": {"agree": 1, "disagree": 0}, "mean_difference": -0.03, "mean_absolute_difference_as_percent_of_the_mean_size": 3.5, "mean_absolute_difference_in_changes_between_members_as_percent_of_their_mean_size": 3.5}, "r²SCAN against HSE06": {"on_each_member's_sign": {"agree": 2, "disagree": 0}, "on_each_pair's_order": {"agree": 1, "disagree": 0}, "mean_difference": 0.1, "mean_absolute_difference_as_percent_of_the_mean_size": 5.0, "mean_absolute_difference_in_changes_between_members_as_percent_of_their_mean_size": 5.0}}}]}